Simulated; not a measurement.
{"formula": "ThIr3B2", "space_group": "P6/mmm", "property": "relaxed structure and formation energy", "method": {"name": "r²SCAN", "program": "our DFT code", "known_error": "On alloys and other crystals with few anions or none in our tests, it missed measured formation enthalpies by 0.05 eV per atom and volumes by 1.5% on average. Its competing phases and elements may have used one too. Put on one zero, their energies agreed within 0.13 meV per atom in nine of ten, but about one magnetic run in fifty ended in another state."}, "notes": ["A learned potential took the relaxation's first steps, and DFT finished it. No distortion of lower symmetry was looked for, except any that an order of spins or orbitals brings, so the crystal may be unstable against one.", "The values with spin–orbit coupling rest on a further run, with no atom moved and the spins started along c. All the others leave it out. In our tests on ThN and ThTe, the coupling raised the formation energy by 0.01 eV per atom in our DFT code, but by 0.06 and 0.03 in VASP.", "The hull is built from a list of measured and predicted phases of these elements, in the same method. Most of those were relaxed by a learned potential and then loosely by DFT, which in a few left the potential's cell as it was.", "In our tests the cohesive energies of 22 transition metals missed by 0.4 eV per atom on average, and a compound carries its elements' errors in proportion.", "In our tests the cohesive energies of Th to Cm missed by up to 1 eV per atom.", "The states at the Fermi level are averaged over about 0.1 eV.", "The formation energy is relative to fcc Th, fcc Ir and α-rhombohedral B.", "A real form can lie above another if it is made at high pressure or temperature. DFT can also misrank two forms, as r²SCAN puts rutile above anatase, and hcp Co above bcc.", "Thorium has no stable isotope, so this crystal is radioactive."], "caution": "Some of these results are doubtful; see the notes after them.", "structure": {"cell": {"a": 5.467, "c": 3.231}, "sites": [["Th", "1a", 0, 0, 0], ["Ir", "3g", 0.5, 0, 0.5], ["B", "2c", "1/3", "2/3", 0]], "relaxed_in": "r²SCAN", "before_relaxation": {"source": "a measured one from the Crystallography Open Database", "space_group": "P6/mmm", "cell": {"a": 5.449, "c": 3.23}, "sites": [["Th", "1a", 0, 0, 0], ["Ir", "3g", 0.5, 0, 0.5], ["B", "2c", "1/3", "2/3", 0]]}}, "values": {"formation_energy_eV_per_atom": -0.747, "energy_above_hull_meV_per_atom": 23, "cohesive_energy_eV_per_atom": 7.36, "band_gap_eV": 0.0, "states_at_fermi_level_per_eV_per_atom": 0.31, "unenhanced_sommerfeld_coefficient_mJ_per_K2_per_mol_of_atoms": 0.72, "density_g_per_cm3": 16.49, "volume_Å3_per_atom": 13.94, "magnetic_order": "antiferromagnetic", "kind_of_order_is_decided_in_this_method": false, "net_moment_μB_per_formula_unit": 0.0, "formation_energy_with_spin_orbit_eV_per_atom": -0.732, "band_gap_with_spin_orbit_eV": 0.0, "states_at_fermi_level_with_spin_orbit_per_eV_per_atom": 0.31, "dimensions_of_bonding": 3, "is_polar": false, "nearest_neighbours_Å": {"Ir–B": 2.26, "Th–B": 3.16}, "neighbours": {"Th": "6 B at 3.16 Å, 12 Ir at 3.17 Å and 2 Th at 3.23 Å", "Ir": "4 B at 2.26 Å, 4 Ir at 2.73 Å and 4 Th at 3.17 Å", "B": "6 Ir at 2.26 Å and 3 Th at 3.16 Å [BIr₆Th₃ tricapped trigonal prism]"}, "lowest_mixture_of_other_formulas": [{"formula": "Th2Ir9B6", "space_group": "P6/mmm", "share_of_atoms": 0.472, "formation_energy_eV_per_atom": -0.685, "structure_is_from": "Alexandria"}, {"formula": "ThIr2B2", "space_group": "Fddd", "share_of_atoms": 0.278, "formation_energy_eV_per_atom": -0.812, "structure_is_by_analogy": true}, {"formula": "Th2Ir5B2", "space_group": "R-3m", "share_of_atoms": 0.25, "formation_energy_eV_per_atom": -0.849, "structure_is_by_analogy": true}], "energy_above_that_mixture_meV_per_atom": 15}, "measured": ["Measured at an unlisted temperature: a = 5.449 Å and c = 3.230 Å (Ku et al., Solid State Communications, 1980; COD 1510725). The relaxed volume is 0.7% larger.", "The measured superconducting critical temperature is 2.09 K (quoted by Buzea and Yamashita, arXiv:cond-mat/0108265, 2001).", "Measured: volume 13.84 Å³/atom (diffraction)."], "notes_on_the_results": {"notes": ["The crystal lies 23 meV per atom above another structure of this formula, one from our own calculations in space group Ama2. That structure has a formation energy of −0.769 eV per atom and 15.0 Å³ per atom, and is listed with 12 atoms in its primitive cell. On its own mesh of k-points, that structure's gap is zero in r²SCAN.", "The relaxed crystal is itself among the listed phases, one from the Materials Project, and the Materials Project or the COD lists a sample in its space group.", "The magnetic order is undecided, since the lowest states are too close to rank with confidence. Only some starts reach its moments, and DFT often gives such a metal moments that the real one lacks, so this one's may not be real."]}, "run_times": {"relaxation_and_ground_state": ["Our DFT code, r²SCAN single point, 11 runs: from 6 s (6 atoms, 768 k-points, light settings) to 22 s (12 atoms, 294 k-points, spin-polarised, light settings) on 4 vCPUs (AMD EPYC), summing to 2.1 min.", "Our DFT code, r²SCAN single point, 3 runs (12 atoms, spin-polarised): from 13 s to 26 s (both of those: 384 k-points, light settings) on 16 vCPUs (AMD EPYC), summing to 57 s.", "Our DFT code, r²SCAN relaxation, 2 runs (6 atoms): 11 s (539 k-points, 5 steps) and 15 s (1,215 k-points, 6 steps) on 4 vCPUs (AMD EPYC).", "Our DFT code, r²SCAN relaxation, 5 runs: from 9 s (6 atoms, 1,500 k-points, 6 steps) to 43 s (12 atoms, 750 k-points, spin-polarised, 5 steps) on 16 vCPUs (AMD EPYC), summing to 99 s.", "Our DFT code, r²SCAN single point with band energies (12 atoms, 750 k-points, bands at 246 k-points, spin-polarised): 40 s on 16 vCPUs (AMD EPYC).", "Our DFT code, r²SCAN single point with density of states (12 atoms, 150 k-points, 1,200-point k-mesh for the density of states, spin-polarised): 19 s on 16 vCPUs (AMD EPYC).", "Our DFT code, r²SCAN+SOC single point with density of states (12 atoms, 150 k-points, 1,200-point k-mesh for the density of states): 3.0 min on 16 vCPUs (AMD EPYC).", "Together these used 1.9 vCPU-hours."]}}